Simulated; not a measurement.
{"formula": "C12H16FeN6O2S2", "space_group": "P-1", "property": "Bader charges", "method": {"name": "r²SCAN+rVV10, with Bader's analysis of the density", "program": "our DFT code", "known_error": "In our tests on over 100 crystals, our DFT code's and VASP's mean charges of an element differed by 0.01 e in the median, and by about 0.3 e at most, in perchlorates, where our DFT code's match a calculation with all the electrons."}, "notes": ["Sites are numbered by element in the order of the structure's list, and are given only where an element's atoms differ by 0.05 e or more.", "A Bader charge is not an oxidation state: in a salt it's usually smaller, and in an alloy it also counts how the atoms share the space.", "Our own script averages the atoms' charges, and gives any maximum of the density on a bond between two like atoms of a non-metal or metalloid to those atoms."], "caution": "The crystal's structure or ground state is in some doubt; see the notes after the results.", "values": {"mean_charges_e": {"Fe": 1.42, "C": 0.44, "O": -1.21, "N": -1.33, "H": 0.21, "S": 0.13}, "charges_of_unlike_sites_e": {"C1": 0.5, "C2": 0.53, "C3": 0.56, "C4": 0.52, "C5": 0.57, "C6": -0.03, "N1": -1.42, "N2": -1.27, "N3": -1.3, "H1": 0.13, "H2": 0.11, "H3": 0.06, "H4": 0.63, "H5": 0.09, "H6": 0.04, "H7": 0.6, "H8": 0.06}, "mean_basin_volumes_Å3": {"Fe": 7.8, "C": 9.6, "O": 15.6, "N": 14.3, "H": 5.1, "S": 30.2}}, "structure": {"cell": {"a": 6.74, "b": 7.611, "c": 9.047, "alpha": 108.07, "beta": 113.39, "gamma": 98.07}, "sites": [["Fe", "1a", 0, 0, 0], ["C", "2i", 0.0987, 0.294, 0.8804], ["C", "2i", 0.1258, 0.8177, 0.7097], ["C", "2i", 0.1893, 0.4789, 0.8988], ["C", "2i", 0.303, 0.3918, 0.1784], ["C", "2i", 0.4007, 0.5755, 0.1957], ["C", "2i", 0.4272, 0.2712, 0.6299], ["O", "2i", 0.2873, 0.9782, 0.1655], ["N", "2i", 0.0584, 0.8771, 0.8107], ["N", "2i", 0.1504, 0.2512, 0.0222], ["N", "2i", 0.3374, 0.6201, 0.0548], ["H", "2i", -0.0206, 0.1804, 0.7535], ["H", "2i", 0.1396, 0.5134, 0.7841], ["H", "2i", 0.2977, 0.1843, 0.6436], ["H", "2i", 0.3247, 0.8611, 0.1113], ["H", "2i", 0.3442, 0.358, 0.2927], ["H", "2i", 0.3452, 0.3348, 0.5382], ["H", "2i", 0.4307, 0.0844, 0.2343], ["H", "2i", 0.5059, 0.1722, 0.5736], ["S", "2i", 0.218, 0.7336, 0.5691]], "relaxed_in": "r²SCAN+rVV10", "starting_structure": "a measured one from the Crystallography Open Database"}, "ground_state": {"method": "r²SCAN+rVV10", "program": "our DFT code", "energy_above_hull_meV_per_atom": 209, "magnetic_order": "none", "kind_of_order_is_decided_in_this_method": false}, "notes_on_the_results": {"notes": ["The remaining notes are on the crystal's structure and ground state.", "Its volume ends 12% smaller and its cell's b ends 6% shorter than in the measured structure from which it began. The calculation leaves out thermal and zero-point expansion.", "An atom of Fe has a shortest bond of 1.90 Å, against 2.11 in the starting structure. So it may have ended in a lower spin state than the real crystal's, and then the structure, moments and gap aren't the real one's.", "With one of its ions in another spin state, the crystal lies about as low, and the real one may be in that state.", "In our tests on crystals of molecules, so narrow a gap in r²SCAN+rVV10 was typically 40 to 50% narrower than HSE06's."]}, "run_times": {"this_property": ["Our DFT code, r²SCAN+rVV10 single point with Bader charges (39 atoms, 112 k-points): 26 s on 16 vCPUs (Intel Xeon)."]}}